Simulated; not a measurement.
{"formula": "V3WMo", "space_group": "C2/m", "property": "orbital make-up of the electronic states", "method": {"name": "r²SCAN, with Löwdin's projections of the states", "program": "our DFT code", "known_error": "In our tests on 61 crystals, our DFT code and VASP agreed within 0.05 eV on a centre and 1 point on a share nine times in ten, but another choice of orbitals often changes a share by 10 to 60% of itself, and typically moves a centre by 0.1 eV, or by 0.3 for an early metal's d and 0.7 for a metal's p."}, "notes": ["Our DFT code projects the states on free atoms' orbitals, made orthogonal by Löwdin's method, and our own script averages over energy, so counts and shares are approximate.", "A shell's centre is the mean energy of the middle 80% of its filled states, over all its element's atoms, and its marks are the means around their 10% and 90% points. Its count includes its share of the bonds, so a formally empty shell has one too.", "Energies are from the Fermi level, and states are counted down to −17 eV. A shell may have gaps between its marks, so its centre is a mean and needn't be a level. Weight in a distant band can pull a mark far out, and the centre too.", "Densities of states are of both spins, and are converged to about 5%, except beside narrow peaks and in dips. Those at the Fermi level are averaged over about 0.1 eV, so beside a steep edge they take in its tail.", "The rest of the states lies in shells that aren't named, such as most elements' outer s, or in no orbital, as between the atoms. Most metals' empty p shells aren't projected on, so their neighbours' counts and shares take in part of that weight.", "These states are calculated without spin–orbit coupling, which would split W 5d."], "structure": {"cell": {"a": 12.52, "b": 4.295, "c": 5.325, "beta": 98.29}, "sites": [["V", "4i", 0.0017, 0, 0.2468], ["V", "4i", 0.1986, 0, 0.6474], ["V", "4i", 0.3998, 0, 0.0483], ["W", "4i", 0.1988, 0, 0.1456], ["Mo", "4i", 0.4013, 0, 0.5493]], "relaxed_in": "r²SCAN", "starting_structure": "a calculated one from the Alexandria database"}, "values": {"filled_shells": {"V 3d": {"electrons_per_atom": 3.9, "centre_eV": -1.49, "lower_mark_eV": -3.4, "upper_mark_eV": -0.3}, "W 5d": {"electrons_per_atom": 5.1, "centre_eV": -2.18, "lower_mark_eV": -3.9, "upper_mark_eV": -0.5}, "Mo 4d": {"electrons_per_atom": 5.4, "centre_eV": -2.19, "lower_mark_eV": -3.8, "upper_mark_eV": -0.6}}, "states_at_the_fermi_level_per_eV_per_atom": 1.01, "mean_states_per_eV_per_atom_in_ranges_from_the_fermi_level": {"−1.5 to 0 eV": 1.46, "−0.3 to 0 eV": 1.26, "0 to 0.3 eV": 0.72, "0 to 1.5 eV": 0.58}, "shares_at_the_fermi_level_percent": {"V 3d": 64, "W 5d": 11, "Mo 4d": 11, "the rest": 14}, "states_at_the_fermi_level_per_eV_per_atom_of_its_element": {"V 3d": 1.08, "W 5d": 0.58, "Mo 4d": 0.57}}, "ground_state": {"method": "r²SCAN", "program": "our DFT code", "energy_above_hull_meV_per_atom": 10, "magnetic_order": "none"}, "notes_on_the_results": {"notes": ["Within 1.5 eV of the Fermi level the density of states, per eV and atom and averaged over about 0.1 eV, is highest (1.91) at −0.55 eV. It stays above half of that from −2.23 to +0.03 eV, which reaches beyond those 1.5 eV. Within 1.5 eV of the Fermi level it is lowest (0.44) at +0.70 eV."]}, "run_times": {"this_property": ["Our DFT code, r²SCAN single point with density of states (10 atoms, 567 k-points, 3,328-point k-mesh for the density of states): 41 s on 16 vCPUs (AMD EPYC)."]}}